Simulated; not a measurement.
{"formula": "CuNbS3", "space_group": "Pnma", "property": "point defect", "of": {"defect": "Mg on Cu's site"}, "method": {"name": "HSE06 supercell at one k-point, with the atoms held where r²SCAN left them after a search in PBEsol, and corrected for its size", "program": "VASP 6.6.1, with our DFT code for the band gap and the permittivities, and pydefect 0.10.1 for the correction"}, "notes": ["Only the nearest neighbours are listed, so longer bonds may be left out.", "The remaining notes are on the crystal's structure and ground state.", "r²SCAN puts Cu's and Ag's filled d levels too high, so such a compound's gap is typically 0.6 to 1.1 eV too narrow, and can close."], "caution": "Some of these results are doubtful; see the notes after them.", "values": {"host_band_gap_eV": 1.01, "stable_charges": [1, 0], "transition_levels": [{"charges": "+1/0", "above_valence_band_eV": null, "below_conduction_band_eV": null}]}, "structure": {"cell": {"a": 9.542, "b": 3.512, "c": 11.926}, "sites": [["Cu", "4c", 0.2287, 0.25, 0.2132], ["Nb", "4c", 0.3944, 0.25, 0.8657], ["S", "4c", 0.277, 0.25, 0.3988], ["S", "4c", 0.4182, 0.25, 0.0986], ["S", "4c", 0.4157, 0.25, 0.6748]], "relaxed_in": "r²SCAN", "starting_structure": "a calculated one from the Open Quantum Materials Database"}, "ground_state": {"method": "r²SCAN", "program": "our DFT code", "energy_above_hull_meV_per_atom": 0, "magnetic_order": "none"}, "notes_on_the_results": {"notes": ["Charges from +1 to −1 were calculated, in a supercell of 60 atoms whose images lie 9.5 Å apart. There, at one mean-value k-point, away from Γ, VASP relaxed ten defect structures with PBEsol, and then, with r²SCAN, the best at each charge that the defect held. A relaxation stops, often at its first step in the second functional, once it is predicted to gain under 4 meV more in the first or 8 meV in the second, and that gain is counted. One that runs out of steps may have up to 50 meV left. The size correction (after Kumagai and Oba) uses a static permittivity of 9 to 55 by axis, from our DFT code's perturbation theory with r²SCAN. That functional gives this crystal a direct gap of only 0.54 eV, so the permittivity is a rough one, from a coarse k-mesh that avoids the points of high symmetry.", "VASP then ran HSE06 on two of the defect's structures and on the perfect cell, with the atoms held. Those are the states that were stable in r²SCAN or might become so, and the hybrid hasn't tested any other charge. The valence-band top is the perfect cell's highest level, moved by r²SCAN's step from its k-point to the true top, and the gap of 1.0 eV is HSE06's by our DFT code.", "A carrier is widely spread in the hybrid. In so small a cell its exchange with itself and the size correction then make its level too deep, so that isn't settled.", "As the Fermi level rises through the gap, the defect's charge goes from +1 to 0. (+1/0) isn't settled, and came out 0.75 eV above the valence-band top and 0.26 eV below the conduction-band bottom. No negative state was found to be stable in the gap.", "Counting from the valence-band top, the study from r²SCAN's energies, in the same gap, has (+1/0) shallow, about 0.057 eV from the conduction-band bottom by a hydrogen-like model.", "At a charge of +1, it has 4 S at 2.30 to 2.46 Å, where Cu had 4 S at 2.27 Å, and lies 0.3 Å off the site. At a charge of 0, with one unpaired electron and 80% of the atoms' spin on three Nb, it has 4 S at 2.33 to 2.46 Å, where Cu had 4 S at 2.27 Å.", "At a charge of 0 a carrier has a wide orbital, which in so small a cell gains up to 0.11 eV too much by exchange with itself, so it may be bound that much less.", "At a charge of −1 the extra electrons spread widely from each of the search's usual starting structures that settled in PBEsol, whose conduction band lies too low. So four distorted starting structures were relaxed again at a k-point where that band lies 0.24 eV higher. None gave a settled structure with those electrons localised in the gap. A DX centre isn't ruled out."], "on_the_method": {"known_error": "Twenty donors' levels were 0.13 eV from measured ones on average, but the eight deeper than 0.1 eV were 0.3 off and the worst 1.2."}}, "run_times": {"this_property": ["Our DFT code, r²SCAN single point (20 atoms, 24 k-points): 18 s on 4 vCPUs (Intel Xeon).", "Our DFT code, HSE06 single point with band energies (20 atoms, 48 k-points, bands at 3 k-points): 2.5 min on 32 vCPUs (Intel Xeon).", "Our DFT code, r²SCAN single point with band energies (20 atoms, 48 k-points, bands at 4 k-points): 21 s on 4 vCPUs (Intel Xeon).", "Our DFT code, r²SCAN DFPT permittivity and Born charges with their ground state (20 atoms, 24 k-points): 5.8 min on 16 vCPUs (Intel Xeon).", "Our DFT code, r²SCAN DFPT Γ-point phonons with their ground state (20 atoms, 24 k-points): 45 min on 16 vCPUs (Intel Xeon).", "pydefect, finite-size charge corrections, 11 runs: 2 to 4 s each on 4 vCPUs, summing to 27 s.", "Its runs, timed or not, include those on the perfect crystal, and the semilocal search for the defect's structures."]}}